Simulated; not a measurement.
{"title": "Infrared bands before and after a step. SiH₂Cl₂(g) → SiH₂Cl* + Cl*, at the two atoms of one dimer (bare Si and bare Ge) on otherwise H-covered Si(001)-2×1", "sort": "dissociative adsorption", "process": "epitaxy on Si from the vapour, or its doping, pretreatment or contamination", "equation": "SiH₂Cl₂(g) → SiH₂Cl* + Cl*", "surface": "H-covered Si(001)-2×1: rows of dimers, eight to a cell. Each dangling bond bears H, except at the reacting site. The site is the two atoms of one dimer (Si and Ge), which are bare. What it costs to uncover a site isn't counted. In the equation, * marks a group on the surface.", "molecules": ["dichlorosilane"], "series": [{"series": "dissociative adsorption, as the site's atoms change (reaction: SiH₂Cl₂(g) → SiH₂Cl* + Cl*; crystal: Si; face: (001)-2×1; cover of the other sites: H; site: the two atoms of one dimer)", "what_changes": "the site's atoms", "here": "at the two atoms of one dimer (bare Si and bare Ge)"}, {"series": "dissociative adsorption, as the reaction changes (crystal: Si; face: (001)-2×1; cover of the other sites: H; at the two atoms of one dimer (bare Si and bare Ge))", "what_changes": "the reaction", "here": "SiH₂Cl₂(g) → SiH₂Cl* + Cl*"}, {"series": "dissociative adsorption, as the crystal changes (reaction: SiH₂Cl₂(g) → SiH₂Cl* + Cl*; face: (001)-2×1; cover of the other sites: H; strain: that of growth on Si; at the two atoms of one dimer (bare Si and bare Ge))", "what_changes": "the crystal", "here": "Si"}, {"series": "dissociative adsorption, as the face changes (reaction: SiH₂Cl₂(g) → SiH₂Cl* + Cl*; crystal: Si; cover of the other sites: H; site's atoms: Si and Ge)", "what_changes": "the face", "here": "(001)-2×1, at the two atoms of one dimer (bare Si and bare Ge)"}, {"series": "dissociative adsorption, as the site changes (reaction: SiH₂Cl₂(g) → SiH₂Cl* + Cl*; crystal: Si; face: (001)-2×1; cover of the other sites: H; site's atoms: Si and Ge)", "what_changes": "the site", "here": "at the two atoms of one dimer (bare Si and bare Ge)"}], "method": {"structures": "The slab has 7 atomic layers, and was built at the bulk's r²SCAN+rVV10 lattice constants. Its lowest two layers are held, as is the underside's ending of H. The top's reconstruction and cover were chosen, and weren't tested against others. A learned potential (or in a few steps a rule) proposed the step's product, and r²SCAN+rVV10 in our DFT code relaxed it and the surface before the step. Lower forms may exist. The periodic cell is 15.37 by 15.37 Å at 90°, with about 10 Å of vacuum along z. For this record each method relaxed all but the 64 held atoms again, in that same cell, by our quasi-Newton optimiser on VASP's forces, to 0.015 eV/Å unless a doubt says otherwise.", "dft": "Plane-wave PAW DFT in VASP 6.6.1, with a cutoff of 520 eV, the single k-point (0.25, 0.25), Gaussian smearing of 0.02 eV, a dipole correction, and no spin unless a note says so. A value is r²SCAN+rVV10's unless it names another method.", "vibrations": "Each method's force constants are from central differences of its forces, at ±0.03 Å, or ±0.015 Å for an H on C, N, O, F or another H. Only the atoms whose positions are listed move: the added and the reacting groups, some other groups whose bond to H the step stretches, shortens or turns, and some of the atoms that hold them. The others are held in place, and atoms that a translation of the slab relates share their constants.", "bands": "A band gathers nearby modes with one assignment, and gives their summed intensity and their mean wavenumber, weighted by the intensities of r²SCAN+rVV10's modes. Another method's modes, and those with every moving H replaced by D, are matched by overlap, and left out where that is poor. Modes under 300 cm⁻¹ aren't given, nor the slab's own, nor most that are dark because like groups move out of phase. A band's coupling is the kinetic energy that the held neighbours would have as free masses, as a share of its own. It's stated from 4%, where the band is less sure, and the band is left out from 8%, or from 30% for a ligand's own motion. Some that are given still lie among the slab's own phonons, and would mix with them.", "assignments": "Our code makes the assignments, by each bond's share of the potential energy and the bends' kinetic energies. Shares are rough for bends, and for bonds in a ring or a bridge, so a name with a share under half is unsure too. “On” lists a group's bonded neighbours, and a dash says nothing of a bond's order. Symmetric and antisymmetric compare a bridge's bonds to like atoms, and otherwise the like bonds of the atom that is named first. A force constant is the Cartesian one between the bond's two atoms, along the bond, and not a valence one.", "intensities": "An intensity is the usual double-harmonic one, per mole of cells, for only the named directions of the field. The normal one is from the slope of the whole cell's dipole, so it includes the slab's screening, and is that for a field in the vacuum. That slope is found from the forces in fields of ±0.1 V/Å. The in-plane one sums both directions, from PBEsol's Born charges by perturbation theory, with no dipole correction. These are rough on so few k-points, and what their sum misses zero by is taken off the slab's own heavy atoms. ", "anharmonicity": "“With anharmonicity” is an estimate for stretches of H, which takes each bond as a Morse oscillator whose exponent is from DFT's forces at ±0.06 Å, with one exponent for all of a carbon's H. It's rough for hydrogen-bonded groups."}, "known_errors": ["Against 31 measured bands of groups on semiconductors, r²SCAN+rVV10's wavenumbers (with anharmonicity for stretches of H, and otherwise harmonic) are a median 0.6% off, or 12 cm⁻¹, with 12 too high. 30 are within 6%, and the worst is 7% off. Of 23 differences of 20 cm⁻¹ or more between like bands, 23 have the right sign, and their median error is 30%. That passed our marks, which were a median of 2.5%, nine in ten within 6%, four signs in five, and differences to 50%.", "Intensities weren't checked on surfaces. In 21 measured bands of 8 small gases, r²SCAN+rVV10's are a median 18% off, and lie between 0.7 and 1.6 times the measured ones, which are themselves unsure by 10 to 20%.", "On 10 structures, letting one more shell of atoms move moved the bands above 1200 cm⁻¹ by a median of under 0.1% (at most 0.9%), and moved or split the lower ones by a median 0.7% (at most 7.4%). The former's intensities of over 10 km/mol changed by a median of under 1% (at most 87%).", "On 10 structures, a cutoff of 800 eV with finer grids (or on a metal a finer k-mesh and semicore shells) moved the bands above 1200 cm⁻¹ by a median 0.4% (at most 0.9%), and moved or split the lower ones by a median 0.2% (at most 2.1%). The former's intensities of over 10 km/mol changed by a median 3% (at most 25%).", "Wavenumbers are unscaled, and are for this one structure at rest, with its periodic images moving in phase. Overtones, Fermi resonances, line widths, temperature, other conformers and sites, and coupling to groups that are held are all left out."], "after_the_step": {"moving_atoms": "GeSi₂H₂Cl₂", "modes_given": "8 of 21", "bands": [{"assignment": "antisymmetric Si–H stretch of SiH₂ on Cl and Ge", "at": "Si159", "modes": 1, "harmonic_per_cm": {"r²SCAN+rVV10": 2211, "rev-vdW-DF2": 2139, "PBEsol": 2146}, "with_anharmonicity_per_cm": 2132, "harmonic_with_D_per_cm": 1599, "normal_intensity_km_per_mol": {"r²SCAN+rVV10": 0.0, "rev-vdW-DF2": 0.0, "PBEsol": 0.0}, "bond_Å": {"r²SCAN+rVV10": 1.484, "rev-vdW-DF2": 1.496, "PBEsol": 1.498}, "force_constant_eV_per_Å2": 16.8}, {"assignment": "symmetric Si–H stretch of SiH₂ on Cl and Ge", "at": "Si159", "modes": 1, "harmonic_per_cm": {"r²SCAN+rVV10": 2197, "rev-vdW-DF2": 2122, "PBEsol": 2129}, "with_anharmonicity_per_cm": 2118, "harmonic_with_D_per_cm": 1571, "normal_intensity_km_per_mol": {"r²SCAN+rVV10": 0.4, "rev-vdW-DF2": 0.4, "PBEsol": 0.4}, "bond_Å": {"r²SCAN+rVV10": 1.484, "rev-vdW-DF2": 1.496, "PBEsol": 1.498}, "force_constant_eV_per_Å2": 16.8}, {"assignment": "scissor of SiH₂ on Cl and Ge", "at": "Si159", "modes": 1, "harmonic_per_cm": {"r²SCAN+rVV10": 925, "rev-vdW-DF2": 893, "PBEsol": 872}, "harmonic_with_D_per_cm": 669, "normal_intensity_km_per_mol": {"r²SCAN+rVV10": 1.1, "rev-vdW-DF2": 1.3, "PBEsol": 0.7}}, {"assignment": "wag of SiH₂ on Cl and Ge", "at": "Si159", "modes": 1, "harmonic_per_cm": {"r²SCAN+rVV10": 804, "rev-vdW-DF2": 773, "PBEsol": 759}, "harmonic_with_D_per_cm": 606}, {"assignment": "twist of SiH₂ on Cl and Ge", "at": "Si159", "modes": 1, "harmonic_per_cm": {"r²SCAN+rVV10": 693, "rev-vdW-DF2": 662, "PBEsol": 656}, "harmonic_with_D_per_cm": 498, "normal_intensity_km_per_mol": {"r²SCAN+rVV10": 0.0, "rev-vdW-DF2": 0.0, "PBEsol": 0.0}}, {"assignment": "Si–Cl stretch of Cl on Si", "at": "Cl160 Cl161", "modes": 2, "harmonic_per_cm": {"r²SCAN+rVV10": 542, "rev-vdW-DF2": 520, "PBEsol": 533}, "range_per_cm": [522, 548], "by_field_per_cm": {"normal": 548, "in_plane": 530}, "harmonic_with_D_per_cm": 529, "bond_Å": {"r²SCAN+rVV10": 2.065, "rev-vdW-DF2": 2.083, "PBEsol": 2.07}, "force_constant_eV_per_Å2": 14.3}, {"assignment": "rock of SiH₂ on Cl and Ge", "at": "Si159", "modes": 1, "harmonic_per_cm": {"r²SCAN+rVV10": 477, "rev-vdW-DF2": 458, "PBEsol": 442}, "harmonic_with_D_per_cm": 366, "normal_intensity_km_per_mol": {"r²SCAN+rVV10": 0.0, "rev-vdW-DF2": 0.0, "PBEsol": 0.0}}], "agreement": "rev-vdW-DF2's wavenumbers lie a mean 3.8% below r²SCAN+rVV10's, and it agrees on the order of 4 of 4 pairs of bands 20 to 200 cm⁻¹ apart. PBEsol's wavenumbers lie a mean 4.5% below r²SCAN+rVV10's, and it agrees on the order of 4 of 4 pairs of bands 20 to 200 cm⁻¹ apart."}, "difference_spectrum": {"about": "r²SCAN+rVV10's harmonic spectrum of the moving groups alone, after the step less before, for a field along the normal, with Gaussian lines 20 cm⁻¹ wide at half height. These are its largest peaks above 990 cm⁻¹ that come from the bands given, each as the km/mol of one line of the same height. A band that only shifts makes a loss beside a gain, though one of the two can be too low or too weak to be listed. Gases aren't included. Nor are any groups that were held, whose intensities can change by as much or more, as an adsorbate screens or turns them.", "peaks": "none over 1 km/mol"}, "notes": ["No bands were calculated before the step, where the reacting site has only bare atoms."], "run_times": ["r²SCAN+rVV10 relaxation in VASP, after a rough warm-up in PBEsol (163 atoms): 912 s on 32 vCPUs (AMD EPYC).", "r²SCAN+rVV10 force constants and dipole derivatives by finite differences in VASP, after a rough warm-up in PBEsol, 2 runs (163 atoms): 9,794 to 14,148 s each on 32 vCPUs (AMD EPYC, Intel Xeon).", "r²SCAN+rVV10 forces in two fields along the normal in VASP, after a rough warm-up in PBEsol (163 atoms): 1,079 s on 32 vCPUs (Intel Xeon).", "rev-vdW-DF2 relaxation in VASP, after a rough warm-up in PBEsol (163 atoms): 1,284 s on 16 vCPUs (AMD EPYC).", "rev-vdW-DF2 force constants and dipole derivatives by finite differences in VASP, after a rough warm-up in PBEsol (163 atoms): 14,996 s on 16 vCPUs (AMD EPYC).", "rev-vdW-DF2 forces in two fields along the normal in VASP, after a rough warm-up in PBEsol (163 atoms): 1,219 s on 16 vCPUs (Intel Xeon).", "PBEsol relaxation in VASP, after a rough warm-up in PBEsol (163 atoms): 1,002 s on 16 vCPUs (AMD EPYC).", "PBEsol force constants and dipole derivatives by finite differences in VASP, after a rough warm-up in PBEsol (163 atoms): 11,154 s on 16 vCPUs (AMD EPYC).", "PBEsol Born charges by perturbation theory in VASP, after a rough warm-up in PBEsol (163 atoms): 4,130 s on 16 vCPUs (Intel Xeon).", "PBEsol forces in two fields along the normal in VASP, after a rough warm-up in PBEsol (163 atoms): 577 s on 16 vCPUs (AMD EPYC)."]}